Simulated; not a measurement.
{"formula": "Zr2RhIn", "space_group": "P4/mmm", "property": "magnetic ground state among collinear orders", "method": {"name": "r²SCAN", "program": "dft", "known_error": "On metals with no moment on V to Ni or in an f shell in our tests, it told rightly whether a magnet has a net moment or is an antiferromagnet in 4 of 7, gave moments to 7 of 18 that have no magnetic order, and made weak magnets' moments several times too large. Its competing phases and elements may have used any of our builds. Put on one zero, their energies agreed within 0.13 meV per atom in nine of ten, but about one magnetic run in fifty ended in another state."}, "notes": ["The moments are spins alone, and a site's is that within a sphere whose radius is about 0.4 of its atom's shortest bond."], "caution": "Some of these results are doubtful; see the notes after them.", "values": {"magnetic_order": "antiferromagnetic", "kind_of_order_is_decided_in_this_method": true, "net_moment_μB_per_formula_unit": 0.0, "site_moments_μB": {"Zr": [0.24, -0.24], "Rh": [0.08, -0.08]}, "list_of_orders": [{"order": "the ground state's order (spins opposed in none of the Zr–Zr pairs at 3.61 Å and all at 4.65 Å)", "energy_meV_per_magnetic_atom": -5.9}, {"order": "parallel spins", "energy_meV_per_magnetic_atom": 0}, {"order": "spins opposed in all of the Zr–Zr pairs at 3.61 Å and all at 4.65 Å", "energy_meV_per_magnetic_atom": 3.4}, {"order": "no moments", "energy_meV_per_magnetic_atom": 4.0}]}, "structure": {"cell": {"a": 3.089, "c": 8.309}, "sites": [["Zr", "2g", 0, 0, 0.2179], ["Rh", "1c", 0.5, 0.5, 0], ["In", "1d", 0.5, 0.5, 0.5]], "relaxed_in": "r²SCAN", "starting_structure": "a calculated one from the Alexandria database"}, "ground_state": {"method": "r²SCAN", "program": "dft", "energy_above_hull_meV_per_atom": 96}, "notes_on_the_results": {"notes": ["By their coarse meshes of k-points, the list's energies can be several meV off.", "Spins are parallel out to 4.37 Å, and opposed in all of the Zr–Zr pairs at 4.69 Å and in none at 4.76 Å. The spins form (001) layers 3.6 to 4.7 Å apart, two up and two down. DFT often gives a metal weak moments that the real one lacks, so this one's may not be real.", "This is the lowest state found from 13 collinear starts. The list's distances and energies, per Zr, are from rougher runs with fewer k-points, on the structure relaxed from parallel spins. With the two compared states relaxed and with the full k-points, this state lies 6.4 meV per Zr below parallel spins."]}}